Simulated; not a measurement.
{"formula": "Tb4Zn5Ge6", "space_group": "Cmc2_1", "property": "electric field gradients and quadrupole couplings", "method": {"name": "r²SCAN", "program": "our DFT code", "known_error": "In our tests on 74 crystals, 83 quadrupole couplings of various elements lay typically 10% from the measured ones, and within 25% four times in five, though small ones can be far off."}, "notes": ["The gradients are for atoms at rest. Vzz is the tensor's principal value of largest size. A coupling is the size of eQVzz/h, for the isotope's tabulated quadrupole moment Q (Stone, IAEA, INDC(NDS)-0833, 2021). A site's number counts its element's sites in the structure's order.", "In our tests on five metals of lanthanides with 4f in the core, each relaxed in both codes, our DFT code's and VASP's gradients at atoms other than the lanthanide and Pt differed by up to a quarter, and small ones and their asymmetries by more.", "Any hyperfine field from the 4f moments of Tb is left out.", "The remaining notes are on the crystal's structure and ground state.", "Tb is calculated as trivalent, with its 4f electrons held in the core, so their moment and levels are left out. Its PAW file is pslibrary's, regenerated with an added f projector that was set by agreement with VASP."], "caution": "Some of these results are doubtful; see the notes after them.", "values": {"sites": {"Tb1": {"Vzz_1e21_V_per_m2": null}, "Tb2": {"Vzz_1e21_V_per_m2": null}, "Tb3": {"Vzz_1e21_V_per_m2": null}, "Tb4": {"Vzz_1e21_V_per_m2": null}, "Zn1": {"Vzz_1e21_V_per_m2": 3.64, "asymmetry": 0.65, "Vzz_axis": "along a", "isotope": "67Zn", "quadrupole_coupling_size_MHz": 10.7, "highest_NQR_line_MHz": 3.01}, "Zn2": {"Vzz_1e21_V_per_m2": -3.87, "asymmetry": 0.58, "Vzz_axis": "along c", "isotope": "67Zn", "quadrupole_coupling_size_MHz": 11.4, "highest_NQR_line_MHz": 3.24}, "Zn3": {"Vzz_1e21_V_per_m2": 5.39, "asymmetry": 0.21, "Vzz_axis": "along c", "isotope": "67Zn", "quadrupole_coupling_size_MHz": 15.9, "highest_NQR_line_MHz": 4.73}, "Zn4": {"Vzz_1e21_V_per_m2": 3.37, "asymmetry": 0.8, "Vzz_axis": "at 87° to its shortest bond (to Ge)", "isotope": "67Zn", "quadrupole_coupling_size_MHz": 9.93, "highest_NQR_line_MHz": 2.72}, "Zn5": {"Vzz_1e21_V_per_m2": -2.95, "asymmetry": 0.44, "Vzz_axis": "along its bonds to Ge and Zn", "isotope": "67Zn", "quadrupole_coupling_size_MHz": 8.69, "highest_NQR_line_MHz": 2.52}, "Ge1": {"Vzz_1e21_V_per_m2": 7.16, "asymmetry": 0.94, "isotope": "73Ge", "quadrupole_coupling_size_MHz": 33.9, "highest_NQR_line_MHz": 5.23}, "Ge2": {"Vzz_1e21_V_per_m2": 4.23, "asymmetry": 0.06, "isotope": "73Ge", "quadrupole_coupling_size_MHz": 20.0, "highest_NQR_line_MHz": 3.34}, "Ge3": {"Vzz_1e21_V_per_m2": 3.38, "asymmetry": 0.83, "isotope": "73Ge", "quadrupole_coupling_size_MHz": 16.0, "highest_NQR_line_MHz": 2.52}, "Ge4": {"Vzz_1e21_V_per_m2": 9.06, "asymmetry": 0.95, "isotope": "73Ge", "quadrupole_coupling_size_MHz": 43.0, "highest_NQR_line_MHz": 6.61}, "Ge5": {"Vzz_1e21_V_per_m2": -6.51, "asymmetry": 0.85, "isotope": "73Ge", "quadrupole_coupling_size_MHz": 30.8, "highest_NQR_line_MHz": 4.83}, "Ge6": {"Vzz_1e21_V_per_m2": 11.0, "asymmetry": 0.02, "isotope": "73Ge", "quadrupole_coupling_size_MHz": 52.4, "highest_NQR_line_MHz": 8.73}}}, "structure": {"cell": {"a": 4.235, "b": 18.349, "c": 15.698}, "sites": [["Tb", "4a", 0, 0.0319, 0], ["Tb", "4a", 0, 0.0365, 0.2717], ["Tb", "4a", 0, 0.1741, 0.4541], ["Tb", "4a", 0, 0.1794, 0.8124], ["Zn", "4a", 0, 0.1472, 0.1385], ["Zn", "4a", 0, 0.2901, 0.1427], ["Zn", "4a", 0, 0.3457, 0.4941], ["Zn", "4a", 0, 0.4282, 0.2146], ["Zn", "4a", 0, 0.4302, 0.055], ["Ge", "4a", 0, 0.1175, 0.635], ["Ge", "4a", 0, 0.2132, 0.2752], ["Ge", "4a", 0, 0.2219, 1.0002], ["Ge", "4a", 0, 0.4305, 0.8987], ["Ge", "4a", 0, 0.4341, 0.3691], ["Ge", "4a", 0, 0.4398, 0.6336]], "relaxed_in": "r²SCAN", "starting_structure": "a calculated one from the Materials Project"}, "ground_state": {"method": "r²SCAN", "program": "our DFT code", "energy_above_hull_meV_per_atom": 97, "magnetic_order_without_4f_moments": "none"}, "notes_on_the_results": {"notes": ["In 10²¹ V/m², Vzz comes out as +6.72 (asymmetry 0.40) at Tb1, +5.7 (asymmetry 0.36) at Tb2, −4.16 (asymmetry 0.18) at Tb3 and −6.77 (asymmetry 0.35) at Tb4. That isn't given as a value, since the 4f electrons are frozen as a round shell, which leaves out their own gradient.", "At Ge1, Ge2, Ge3, Ge4, Ge5 and Ge6, a coarser mesh of k-points may change the gradient by up to a quarter, or by 0.04 × 10²¹ V/m² where it is small.", "Where the asymmetry is near 1, Vzz's sign and axis say little.", "The remaining notes are on the crystal's structure and ground state.", "The crystal lies 97 meV per atom above another structure of this formula, one from Alexandria in space group Cmc2_1 too but with its atoms arranged differently."]}, "run_times": {"this_property": ["Our DFT code, r²SCAN single point with electric field gradients, 2 runs (30 atoms): 98 s (96 k-points) and 2.4 min (180 k-points) on 16 vCPUs (Intel Xeon)."]}}